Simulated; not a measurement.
{"formula": "RbGaAl2Cl8", "space_group": "R-3", "property": "refractive index and optical absorption", "method": {"name": "r²SCAN+rVV10 by independent particles, moved to HSE06's gap, without excitons, local fields, phonons or spin–orbit coupling", "program": "dft", "known_error": "In our tests on 54 crystals with direct gaps over 1.2 eV, it missed the refractive index measured below the gap by 3% on average, while Abbe numbers were about a quarter too high, and absorption near the edge was often only half the measured."}, "notes": ["The onsets rest on HSE06's gap, which is too narrow in such halides, and leave out excitons, which lower a real edge and so take back part of that error. In our tests on five, that gap lay from 1.5 eV under the measured edge of absorption to 0.3 above it.", "Coordinates of k are in the reciprocal axes of the conventional cell.", "The remaining notes are on the crystal's structure and ground state.", "The gap of a halide in r²SCAN+rVV10 is typically 25 to 35% too narrow, by our tests."], "values": {"refractive_index_at_long_wavelengths": 1.71, "electronic_permittivity": 2.94, "refractive_index_at_589_nm": 1.74, "refractive_index_at_589_nm_by_polarisation": {"across c": 1.75, "along c": 1.74}, "birefringence_at_long_wavelengths": 0.005, "birefringence_at_589_nm": 0.005, "abbe_number": 34, "onset_of_direct_absorption_at_1_per_μm_eV": 5.48, "onset_above_band_gap_eV": 0.05, "onset_of_direct_absorption_at_10_per_μm_eV": 5.75, "direct_absorption_at_589_nm_per_μm": 0, "efficiency_of_an_ideal_solar_cell_0.5_μm_thick_by_direct_absorption_percent": 0.0}, "structure": {"cell": {"a": 6.526, "c": 27.157}, "sites": [["Rb", "3a", 0, 0, 0], ["Ga", "3b", 0, 0, 0.5], ["Al", "6c", 0, 0, 0.2555], ["Cl", "6c", 0, 0, 0.3343], ["Cl", "18f", 0.0009, 0.3824, 0.437]], "relaxed_in": "r²SCAN+rVV10", "starting_structure": "a calculated one from the Alexandria database"}, "ground_state": {"method": "r²SCAN+rVV10", "program": "dft", "energy_above_hull_meV_per_atom": 24, "magnetic_order": "none"}, "notes_on_the_results": {"notes": ["Every transition is moved up by 0.64 eV, which makes the least direct gap 5.46 eV, as in HSE06. The band gap in HSE06 is 5.43 eV, and without phonons nothing is absorbed between the two.", "The transition across r²SCAN+rVV10's least direct gap, at the zone-boundary point k = (0, 0, 1.5), is allowed: its Kane energy 2|p|²/m is 1.69 eV, as a mean over polarisations (0.00 across c and 5.1 along c).", "Some polarisation reaches 1 per μm at 5.46 eV, and at 5.70 eV all of them do, a spread of 0.23 eV. By axis, it is first reached at 5.70 eV across c and 5.46 eV along c.", "Up to 12 eV, the mean ε₂, smoothed by 0.1 eV, has peaks of 5.5 at 6.0 eV, 2.3 at 7.5 eV, 3.5 at 9.2 eV and 4.8 at 10.8 eV."]}, "run_times": {"this_property": ["HSE06 single point with band energies (12 atoms, 25 k-points, bands at 5 k-points): 16 s on 16 vCPUs (AMD EPYC).", "r²SCAN+rVV10 single point with independent-particle optics (12 atoms, 49 k-points, 102 bands, k·p interpolation between the k-points): 27 s on 4 vCPUs (Intel Xeon).", "r²SCAN+rVV10 single point with independent-particle optics (12 atoms, 49 k-points, 1 k-point for the optics, 34 empty bands): 20 s on 4 vCPUs (Intel Xeon).", "Together these used 7.4 vCPU-minutes."]}}